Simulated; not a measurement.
{"film": "amorphous InGaZnO₄ of low density (5.53 g/cm³)", "defect": "one added H", "series": "Added H atoms in amorphous InGaZnO₄ of low density (5.53 g/cm³), from site to site", "method": "Plane-wave PAW DFT in our DFT code, at the one k-point (¼, ¼, ¼) and at the film's own fixed lattice. r²SCAN found the structures, with the middle of a smooth cutoff at 330 eV in the searches and then at 540 eV. HSE06, DD-PBE0 and HISS are single points at those structures, at 510 eV. DD-PBE0 has 1/ε∞ = 0.292 of exact exchange, by the film's calculated ε∞, and HISS is a double range-separated hybrid. An even number of electrons was relaxed without spin, and then tested for a lower magnetic state in r²SCAN, but in the hybrids only at saddles with a narrow gap. \"HSE06, relaxed\" is no single point, but has each structure converged again in HSE06. At each charge DFT relaxed starting structures about the site, and for a full shell that stayed there a learned potential proposed more. The lowest form at the site was taken, which needn't be the lowest in the cell. Where hops were searched, it then settled, step by step, into any lower minimum that it reaches with its electrons kept, either over less than 0.2 eV or, if that minimum is no hop away, by a way no higher than its lowest hop. Values are for the settled form unless they say otherwise. H was searched throughout one sphere, of radius 3.5 Å about an O, so its forms lie at different places. At +1 it's a hydroxyl. At −1 it was searched as H⁻ on metal, and separately as a hydroxyl beside two electrons that metals trap within 4.2 Å of the H, and a level takes the lower of those in each method unless it says otherwise. That second search mostly began by drawing two metals together as the O between them made way. It had no learned potential, hops or settling, so how fast its form arises is unknown, and charge 0 wasn't started from it. A formation energy has the Fermi level at the conduction edge, counts O from ½O₂ and H from ½H₂ at rest, and has Kumagai and Oba's correction for a charge's images. A level (q/q′) is the Fermi level at which those charges tie. Levels are counted from the same method's conduction edge in the perfect cell, with its atoms at rest, so a negative one is in the gap and a positive one in the band. That edge is at Γ, from a 2×2×2 mesh. Electrons that spread over more than a quarter of the atoms are the band's, and give no value. Atoms' shares and charges, lengths and harmonic wavenumbers are r²SCAN's. A free energy adds the ideal gas and three modes for each atom that comes or goes, and no other change in the film's vibrations or edges. To see whether the glass itself had relaxed, each full shell's form was undone, with any missing O put back in the best of up to 25 holes. A form one hop away wasn't, and may include such a gain. It's the end of one of the lowest few hops, and others may end lower. In, Ga and Zn count as bonded to O within 2.65, 2.35 and 2.5 Å, and to H within 2.45, 2.2 and 2.25. A bond to O is broken or made if it passes that by 0.15 Å on both sides. Coordinates are in Å from the O, the vacant site, the H or the middle of two H.", "film's_making": "The film is modelled by 8 cubic, periodic and stoichiometric cells of 168 atoms, with no surface and no hydrogen of their own. A learned potential cooled each from a melt, at 10 K/ps from 1,900 to 700 K, in a swollen box that it then released, which left it less dense, with wider voids. r²SCAN relaxed the cells to zero pressure, though a cube keeps a shear stress of about 1 GPa, and aged them: it put a vacancy (neutral, and +2) or a proton at each O, or a hydride beside each metal atom, relaxed, undid that and relaxed again, and kept any form that was over 0.04 eV lower with no O–O or metal–metal bond. A wider search can still find lower ones. A sputtered or ALD film isn't made so, and its structure may differ.", "known_errors": "At 34 sites r²SCAN's search was repeated with twice the effort and another seed. Of their 60 forms, 49 kept their energy within 0.05 eV. Seven came out lower, by up to 0.4 eV (about 30% of r²SCAN's gap), and four higher, by up to 0.75. Forms in five compositions were relaxed again in cells eight times as large, in r²SCAN at the lower cutoff and with no new search. Some bare vacancies then gave their electrons to the band, and fell by 0.4 to 1.5 eV (30% of r²SCAN's gap or more), so the small cell can hold forms that a film wouldn't. They were all three neutral ones whose filled level lay within 0.3 eV of the conduction edge, three of 13 from there to 0.7, and seven of nine at +1 within 0.6, but none of 13 deeper forms. With electrons kept at the defect, 39 levels moved by 0.05 eV (root mean square; 4% of that gap), and 81 formation energies by 0.06, but 20 others, in which more than five atoms move over 0.5 Å, by 0.18 (15%). At the same structures, 16 r²SCAN levels differed in VASP by 0.04 eV, and 40 formation energies by 0.07 (root mean squares; 3 and 5% of the gap). From each method's conduction edge, 29 levels lay on average 0.57 eV higher in r²SCAN than in the RPA with G₀W₀'s edge, and 0.40 higher in HSE06 (19 and 14% of G₀W₀'s gap). DD-PBE0's and HISS's differed from the RPA's by 2 and 5% of it (root mean squares), though their gaps are 17% wider. Those tests were made before the hydroxyl was searched at −1. With about twice the starts its energy stayed within 0.05 eV at 17 of 24 sites, fell at six, by up to 0.3 eV (about 25% of r²SCAN's gap), and rose at one, by 0.4. A site then also starts from the whole cell's other minima, which lowered about one in eight, by a median of 0.3 eV and up to 1.2. Others may be missed by as much. In cells eight times as large, 20 forms with two electrons trapped beside one H were relaxed again too. Five of the nine whose filled level lay over r²SCAN's conduction edge or within 0.3 eV of it gave them to the band, but none of 11 deeper ones. With their electrons kept, their levels moved by 0.05 eV (root mean square; 3% of r²SCAN's gap). With the hydroxyl, 13 r²SCAN levels differed in VASP by 0.02 eV (2% of the gap), and 11 lay on average 0.57 eV over the RPA's, HSE06's 0.36 over, DD-PBE0's 0.04 under and HISS's 0.06 over (19, 12, 1 and 2% of G₀W₀'s gap). The correction for images puts its whole charge at the H, which by a model of two point charges lowers its level by about 0.02 eV.", "lab_check": "We found no measured thermodynamic level or formation energy of this defect in an amorphous film, so those and their trends with composition are unchecked. r²SCAN and HSE06 make H a shallow donor in crystalline ZnO, In₂O₃ and β-Ga₂O₃, as H or muonium is observed to be, while DD-PBE0 and HISS put its (+1/−1) level 0.3 eV under β-Ga₂O₃'s conduction edge. In dense amorphous InGaZnO₄ each method makes the lowest H⁺ stabler than the lowest H⁻ up to the conduction edge, in all eight cells, and in HSE06 no neutral atom was stable at any of 58 sites, as measured carriers and muons imply. A hydroxyl beside two trapped electrons, which was searched after that check, is stabler than the cell's lowest H⁺ at the edge in one of them in DD-PBE0 and HISS, and in none in r²SCAN or HSE06. With no bar set, H⁻'s filled level there (at the 50 or so sites where it stood out from the valence band) was on average 27% shallower in HSE06 than a measured state that grows with H but may be OH's, and 3 to 6% deeper in HISS and DD-PBE0. Five of hydrogen's harmonic wavenumbers in crystalline ZnO and In₂O₃ were 5.3% from measured ones in r²SCAN (root mean square, with the stretches' anharmonicity taken out), which just misses our bar of 5%. HSE06's gap of amorphous InGaZnO₄ is 21% under measured ones, and DD-PBE0's and HISS's are 8 to 9% over.", "cell": {"atoms": "In24 Ga24 Zn24 O96", "side_Å": 13.11, "film's_density_g/cm³": 5.53}, "site": "cell 1, site 145, an O that was chosen at random, apart from its cell's others", "cell's_gap_eV": {"r²SCAN": 1.36, "HSE06": 2.53, "DD-PBE0": 3.64, "HISS": 3.42, "HSE06, relaxed": 2.61}, "calculated_static_permittivity_in_the_correction": 11.0, "charges": [{"charge": "+1", "starting_structures": "57, of which 31 went to another place or bonding", "hydrogen_is": "a hydroxyl", "hydrogen": [{"nearest_O_Å": 0.964, "next_O_Å": 2.44, "between_those_O_Å": 2.59, "nearest_O's_metals": "Ga at 2.12 Å (5 O), In at 2.23 Å (6 O), In at 2.27 Å (5 O)", "Bader_charge_e": 0.59}], "from_the_chosen_site_Å": 2.91, "film's_change": {"furthest_move": "O by 1.99 Å", "move_over_0.5_Å": "11 O, 3 Zn, 2 Ga and 1 In", "bonds_broken": "3 In–O, 1 Ga–O and 5 Zn–O", "bonds_made": "1 Ga–O and 5 Zn–O"}, "atoms_within_3.5_Å_xyz": "H 0.00 0.00 0.00; O -0.18 0.63 0.71; O -0.89 1.65 -1.57; In 1.86 1.31 1.28; Ga -1.65 2.04 0.15; O 2.75 -0.11 -0.07; In -0.86 0.31 2.85; Ga -1.80 0.35 -2.39; O 1.18 0.09 2.96; O -0.81 -1.03 -3.04; O -2.04 1.79 1.97; O 1.80 2.81 -0.32", "H's_wavenumbers_cm⁻¹": [3779, 775, 581], "formation_energy_eV": {"r²SCAN": -0.36, "HSE06": -0.14, "DD-PBE0": 0.35, "HISS": 0.36, "HSE06, relaxed": -0.11}, "of_which_the_images'_correction_in_r²SCAN_eV": 0.06}, {"charge": "0", "searched_without": "any start from the hydroxyl beside trapped electrons, which with one electron may be a form too, and the lowest", "starting_structures": "2, of which 2 gave electrons to the conduction band", "no_form": "r²SCAN found none here, and the hybrids weren't tried."}, {"charge": "−1", "searched_as": "H⁻ on metal", "starting_structures": "45, of which 10 went to another place or bonding and 7 gave electrons to the conduction band", "hydrogen_is": "H on metal", "hydrogen": [{"nearest_O_Å": 2.464, "its_metals": "In at 1.72 Å (4 O)", "Bader_charge_e": -0.32}], "from_the_chosen_site_Å": 3.28, "film's_change": {"furthest_move": "O by 1.88 Å", "move_over_0.5_Å": "4 O and 1 In", "bonds_broken": "3 In–O and 1 Ga–O", "bonds_made": "1 In–O and 1 Zn–O"}, "atoms_within_3.5_Å_xyz": "H 0.00 0.00 0.00; In -1.38 1.02 0.13; O 2.44 0.31 0.21; Zn 1.69 0.45 2.00; In 1.73 2.02 -0.63; O -0.18 2.90 -0.60; O -2.85 -0.54 0.72; O -1.53 2.29 1.85; O 0.34 -0.07 3.31; O 1.87 1.08 -2.57; O 1.51 2.47 1.88", "H's_wavenumbers_cm⁻¹": [1786, 585, 375], "highest_filled_Kohn–Sham_level_with_over_8%_on_H,_where_near_or_over_the_valence_edge_eV": {"HSE06": -2.26, "DD-PBE0": -3.35, "HISS": -3.12, "HSE06, relaxed": -2.33}, "formation_energy_eV": {"r²SCAN": 0.94, "HSE06": 0.69, "DD-PBE0": 0.21, "HISS": 0.26, "HSE06, relaxed": 0.65}, "of_which_the_images'_correction_in_r²SCAN_eV": 0.12, "a_lower_form_one_hop_away": {"hop": "from H on metal to a hydroxyl", "barrier_in_r²SCAN_eV": 0.5, "formation_energy_eV": {"r²SCAN": 0.44, "HSE06": 0.22, "DD-PBE0": -0.19, "HISS": 0.06, "HSE06, relaxed": 0.18}}, "to_add_for_a_free_energy_eV": {"for its H, against 0.05 bar of H₂": {"100 °C": 0.28}}}, {"charge": "−1", "searched_as": "a hydroxyl beside two trapped electrons", "starting_structures": "99, of which 31 went to another place or bonding, 33 gave electrons to the conduction band and 9 trapped their charge elsewhere in the film", "hydrogen_is": "a hydroxyl", "hydrogen": [{"nearest_O_Å": 0.97, "next_O_Å": 2.29, "between_those_O_Å": 3.05, "nearest_O's_metals": "Zn at 1.99 Å (4 O), Ga at 2.07 Å (5 O), In at 2.22 Å (3 O)", "Bader_charge_e": 0.59}], "trapped_electrons": {"of_the_highest_filled_level": "In with 3 O has 22% (and gains 0.81 e), In with 5 O has 8% (and gains 0.30 e)", "closest_of_those_metals": "In–In at 2.98 Å, against 3.28 in the perfect film"}, "from_the_chosen_site_Å": 3.29, "film's_change": {"furthest_move": "O by 2.09 Å", "move_over_0.5_Å": "3 O and 2 In", "bonds_broken": "7 In–O", "bonds_made": "2 In–O, 1 Ga–O and 1 Zn–O"}, "atoms_within_3.5_Å_xyz": "H 0.00 0.00 0.00; O 0.22 0.76 0.56; O -0.80 -0.26 -2.12; Zn -1.36 1.41 1.58; Ga 0.77 2.41 -0.56; O -0.25 -2.56 -0.37; In 1.93 0.25 1.88; O 1.80 1.26 -1.69; O 0.48 -1.32 2.41; Zn -2.17 1.15 -1.36; O -2.80 0.86 0.40; Ga -1.39 -1.99 -1.73; O -0.90 2.53 -1.33; Ga -0.47 -2.59 1.44; Ga 0.84 0.29 -2.87", "H's_wavenumbers_cm⁻¹": [3659, 866, 773], "trapped_electrons'_Kohn–Sham_level_eV": {"r²SCAN": -1.08, "HSE06": -1.79, "DD-PBE0": -2.78, "HISS": -2.37}, "formation_energy_eV": {"r²SCAN": 0.39, "HSE06": 0.06, "DD-PBE0": -0.4, "HISS": -0.23}, "of_which_the_images'_correction_in_r²SCAN_eV": 0.04, "to_add_for_a_free_energy_eV": {"for its H, against 0.05 bar of H₂": {"100 °C": 0.44}}, "relaxed_at_+1,_in_r²SCAN_at_the_lower_cutoff": {"over_the_form_given_at_+1_eV": 0.68, "film's_furthest_atom_from_its_first_place_Å": 1.67}}], "level_(+1/−1)_from_the_conduction_edge_eV": {"r²SCAN": 0.37, "HSE06": 0.1, "DD-PBE0": -0.37, "HISS": -0.3}, "that_level_with_each_form_at_−1_eV": {"searched as H⁻ on metal": {"r²SCAN": 0.65, "HSE06": 0.42, "DD-PBE0": -0.07, "HISS": -0.05, "HSE06, relaxed": 0.38}, "searched as a hydroxyl beside two trapped electrons": {"r²SCAN": 0.37, "HSE06": 0.1, "DD-PBE0": -0.37, "HISS": -0.3}}, "that_level_with_the_lower_forms_one_hop_away_eV": {"r²SCAN": 0.37, "HSE06": 0.1, "DD-PBE0": -0.37, "HISS": -0.3}, "stable_charge_at_the_conduction_edge,_before_any_hop": {"r²SCAN": "+1", "HSE06": "+1", "DD-PBE0": "−1", "HISS": "−1"}, "those_methods_agree_on_it": false, "notes": ["At charge +1, the film doesn't go back once the defect is undone, but in r²SCAN stays 0.85 eV over where it began.", "In the first form at −1, the film doesn't go back once the defect is undone, but in r²SCAN stays 0.97 eV over where it began.", "In the second form at −1, relaxing in HSE06 led to another structure, with a move of 1.0 Å, so that has no value.", "In the second form at −1, the film doesn't go back once the defect is undone, but in r²SCAN stays 0.97 eV over where it began."], "note_on_the_runs": "A run of rough relaxations has up to four, with the time of all and the steps of the longest.", "run_times": ["rough r²SCAN relaxations of a search, in our DFT code, 33 runs (168 to 169 atoms): 42 to 721 s each on 8 vCPUs (AMD EPYC).", "relaxations with a learned potential, and not DFT, 2 runs (169 atoms): 6 to 7 s each on one shared H100.", "r²SCAN relaxation and single point, in our DFT code, 6 runs (168 to 169 atoms): 246 to 636 s each on 8 vCPUs (AMD EPYC, Intel Xeon).", "single points in HSE06, DD-PBE0, HISS, with the search for lower states, in our DFT code, 3 runs (168 to 169 atoms): 39 to 42 s each on one H200.", "HSE06 relaxation and single point, in our DFT code, 3 runs (168 to 169 atoms): 20 to 32 s each on one H200.", "r²SCAN force constants by finite differences, in our DFT code, 3 runs (169 atoms): 270 to 1,286 s each on 8 vCPUs (AMD EPYC, Intel Xeon).", "the molecule H₂ in each method, in our DFT code (2 atoms): 53 s on one H200.", "rough r²SCAN relaxations of a search, in our DFT code, 27 runs (168 to 169 atoms): 268 to 3,312 s each on 4 vCPUs (AMD EPYC, Intel Xeon).", "single points in HSE06, DD-PBE0, HISS, with the search for lower states, in our DFT code (169 atoms): 44 s on one H100.", "HSE06 relaxation and single point, in our DFT code (169 atoms): 35 s on one H100.", "r²SCAN relaxation and single point, in our DFT code (168 atoms): 12 s on one H200.", "single points in r²SCAN, HSE06, DD-PBE0, HISS, with the search for lower states, in our DFT code (168 atoms): 120 s on one H200.", "single points in HSE06, with the search for lower states, in our DFT code (168 atoms): 39 s on one H200."]}